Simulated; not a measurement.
{"formula": "CuGaCrO4", "space_group": "P4_122", "property": "band gap", "method": {"name": "HSE06, without phonons or spin–orbit coupling", "program": "dft", "known_error": "In our tests on 44 magnetic insulators of 3d metals, HSE06 missed the measured gap, mostly an edge of absorption, by 0.7 eV on average, and was usually too wide."}, "notes": ["Whether the gap is direct is judged in the zone of the magnetic cell, which is twice as large as the crystal's primitive cell and folds its bands.", "Excitations within a partly filled d shell can absorb light far below this gap.", "The remaining notes are on the crystal's structure and ground state.", "r²SCAN binds monovalent Cu in oxides too weakly against divalent Cu and the metal, by about 0.1 eV for each Cu atom in our test against measurement. So it makes Cu₂O unstable against CuO and Cu, though the real one is stable.", "r²SCAN+U can choose the wrong magnetic order, or give one to a crystal that really has none."], "values": {"band_gap_eV": 3.28, "gap_type": "indirect", "least_direct_gap_eV": 3.33, "sizes_of_the_largest_moments_within_atomic_spheres_μB": {"Cr": 2.42, "Cu": 0.77}}, "structure": {"cell": {"a": 5.783, "c": 8.55}, "sites": [["Cu", "4a", 0, 0.244, 0], ["Ga", "4c", 0.2509, 0.2509, 0.375], ["Cr", "4b", 0.5, 0.2463, 0], ["O", "8d", 0.0164, 0.2557, 0.7407], ["O", "8d", 0.2549, 0.4894, 0.9883]], "relaxed_in": "r²SCAN+U (U = 1 eV on Cr)", "starting_structure": "a calculated one from the Open Quantum Materials Database"}, "ground_state": {"method": "r²SCAN+U", "program": "dft", "energy_above_hull_meV_per_atom": 40, "band_gap_eV": 0.74, "magnetic_order": "antiferromagnetic"}, "run_times": {"this_property": ["HSE06 single point with band energies (56 atoms, 8 k-points, bands at 6 k-points, spin-polarised): 2.5 min on 32 vCPUs (AMD EPYC)."]}}